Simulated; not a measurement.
{"formula": "Ba3MgTc2O9", "space_group": "P-3m1", "property": "orbital make-up of the electronic states", "method": {"name": "r²SCAN, with Löwdin's projections of the states", "program": "our DFT code", "known_error": "In our tests on 61 crystals, our DFT code and VASP agreed within 0.05 eV on a centre and 1 point on a share nine times in ten, but another choice of orbitals often changes a share by 10 to 60% of itself, and typically moves a centre by 0.1 eV, or by 0.3 for an early metal's d and 0.7 for a metal's p."}, "notes": ["Our DFT code projects the states on free atoms' orbitals, made orthogonal by Löwdin's method, and our own script averages over energy, so counts and shares are approximate.", "A shell's centre is the mean energy of the middle 80% of its filled states, over all its element's atoms, and its marks are the means around their 10% and 90% points. Its count includes its share of the bonds, so a formally empty shell has one too.", "What a shell has below the lowest energy that is counted, as in the 2s bands of N, O and F, is left out, so its count can be short.", "Energies are from the valence-band top, and states are counted down to −12 eV, or −17 for Ba 5p. A shell may have gaps between its marks, so its centre is a mean and needn't be a level. Weight in a distant band can pull a mark far out, and the centre too.", "The shares of the highest filled and the lowest empty state are means over any states that are degenerate with them. Those within 0.3 eV can differ, since a flatter band nearby can outweigh that state.", "The rest of the states lies in shells that aren't named, such as most elements' outer s, or in no orbital, as between the atoms. Most metals' empty p shells aren't projected on, so their neighbours' counts and shares take in part of that weight.", "The empty d shell of Ba is projected on for the shares, and not for the counts.", "The d shell of Ba is wide enough to take in part of the neighbours' states, so its weight in the filled states can be too high.", "These states are calculated without spin–orbit coupling, which would split Ba 5p.", "The remaining notes are on the crystal's structure and ground state.", "r²SCAN can choose the wrong magnetic order, or give one to a crystal that really has none."], "caution": "The crystal's structure or ground state is in some doubt; see the notes after the results.", "structure": {"cell": {"a": 5.701, "c": 6.994}, "sites": [["Ba", "1a", 0, 0, 0], ["Ba", "2d", "1/3", "2/3", 0.3379], ["Mg", "1b", 0, 0, 0.5], ["Tc", "2d", "1/3", "2/3", 0.8312], ["O", "3e", 0.5, 0, 0], ["O", "6i", 0.1732, 0.8268, 0.6762]], "relaxed_in": "r²SCAN", "starting_structure": "a calculated one from the Alexandria database"}, "values": {"filled_shells": {"Ba 5p": {"electrons_per_atom": 5.9, "centre_eV": -11.73, "lower_mark_eV": -12.1, "upper_mark_eV": -10.1}, "Tc 4d": {"electrons_per_atom": 4.6, "centre_eV": -4.48, "lower_mark_eV": -6.8, "upper_mark_eV": -0.3}, "O 2p": {"electrons_per_atom": 5.1, "centre_eV": -3.67, "lower_mark_eV": -6.2, "upper_mark_eV": -1.9}}, "shares_within_0.3_eV_of_the_valence_band_top_percent": {"Tc 4d": 51, "O 2p": 43, "Ba 5d": 3, "the rest": 2}, "shares_within_0.3_eV_of_the_conduction_band_bottom_percent": {"Tc 4d": 56, "O 2p": 38, "Ba 5d": 4, "the rest": 2}, "shares_of_the_highest_filled_state_percent": {"Tc 4d": 51, "O 2p": 45, "Ba 5d": 2, "the rest": 2}, "shares_of_the_lowest_empty_state_percent": {"Tc 4d": 58, "O 2p": 34, "Ba 5d": 5, "the rest": 2}}, "ground_state": {"method": "r²SCAN", "program": "our DFT code", "energy_above_hull_meV_per_atom": 0, "magnetic_order": "antiferromagnetic", "kind_of_order_is_decided_in_this_method": false}, "notes_on_the_results": {"notes": ["The highest energy at which Ba 5p holds most of the states is −11.33 eV, and the next band begins 3.80 eV above that.", "The remaining notes are on the crystal's structure and ground state.", "The magnetic order is in doubt, since the runs that ranked the orders may have filled the orbitals differently.", "In its magnetic order, a distortion strains the crystal by up to 1.6% and shifts atoms by up to 0.02 Å, which is averaged out in the structure that is given.", "Without a U, the gap in r²SCAN of a compound with moments on an open d shell can be several times too narrow."]}, "run_times": {"this_property": ["Our DFT code, r²SCAN single point with density of states, 2 runs (30 atoms, 7×7×7 k-mesh, 11×11×11 k-mesh for the density of states, spin-polarised): 2.5 to 5.5 min each on 16 vCPUs.", "Of these, the runs added for the analysis of the shells (methods run: r²SCAN) used 89 vCPU-minutes.", "Of these, the runs added for the analysis of the band edges (methods run: r²SCAN) used 40 vCPU-minutes.", "A calculation may also rest on runs that weren't added for it."]}}